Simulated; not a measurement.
{"step": "CH3CH(CH2)CH3* → CH3CH(CH)CH3* + H*", "abbreviations": {"CH3CH(CH2)CH3": "isobutyl, C4H9"}, "face": "γ-TiAl(110)", "about": "Part of a network of reactions for the thermal atomic layer deposition of TiAl on itself. The slab was cut from the crystal at rev-vdW-DF2's lattice (a = 2.808, c = 4.064 Å), and is 8.4 Å thick, with its lowest 57% of atoms held and Al outermost. Its indices are those of the usual four-atom cell, whose a is √2 times that one. In rev-vdW-DF2 it had the lowest surface energy, by only 1 to 3%, of 8 endings of 5 low-index faces that aren't polar, each in its smallest cell, at chemical potentials midway between those of the film's equilibria with its two neighbouring solids. In rev-vdW-DF2's tests of this slab with Cl, CO and an adatom, a finer k-mesh than the energies' moved an energy of adsorption by up to 0.02 eV (1.3%), a wider cell (where the site was the same) by 0.02 eV (1.4%), and more held layers by 0.09 eV (6.0%), where the percentages are of those energies' mean size. The film is taken to be this form of the crystal, though it may grow in another, or be amorphous. The clean slab has no moment in rev-vdW-DF2, but r²SCAN+rVV10 has a magnetic state that is 5 meV an atom lower, which isn't used.", "method": "Plane-wave PAW DFT in our DFT code. rev-vdW-DF2 made the structures and vibrations, from starts that learned potentials proposed, and r²SCAN+rVV10, optB88-vdW and RPBE are single points on those structures. optB88-vdW is close kin to rev-vdW-DF2, so their agreement shows little, and RPBE has no dispersion, so it binds large fragments too weakly. A star marks what is adsorbed. Each fragment is alone in its cell on a clean face, where a film that grows is crowded and rough. Energies are electronic, with no zero-point energy unless they say so. The slab is Al48Ti36, with its lowest 48 atoms held, in a cell of 1.37 nm² by 25 Å, with a dipole correction. Its k-mesh is 2×2 shifted for structures and 3×3 for energies, which are extrapolated from a Gaussian smearing of 0.2 eV. Each energy had a search for lower electronic states. rev-vdW-DF2's also tested for a magnet, and the other methods have spin only where it found one. Wavenumbers are with the slab held still, so by the reduced mass the stretch of a bond to one of its atoms is too low, by up to about half where that atom is much the lighter. Reactants and products are each at their lowest found, and apart, from runs that aren't among those timed here. Atoms count as bonded within 1.22 times the sum of their covalent radii plus 0.1 Å, and hollows of different stacking aren't told apart.", "search": "The learned potential PET-MAD began 18 scans and 40 guesses with the bonds half made, and refined the lowest, which it also tried at 24 other places. Another learned potential climbed from 32 copies of the lowest tops. DFT tried 3 of the lowest paths, and a lower one may exist. Moves between sites and conformers are taken to be faster than the step. One calculator jumped between all these structures, which is the likely cause of any warning on its trajectory's energy.", "known_errors": ["Against 15 barriers of small molecules on Ru, Rh, Ir and NiAl, derived from measurements (three are those of functionals that match molecular beams, one of them RPBE), the mean absolute error was 0.41 eV (46% of the mean size) in rev-vdW-DF2, 0.50 (55%) in r²SCAN+rVV10, 0.35 (39%) in optB88-vdW and 0.16 (18%) in RPBE. On average rev-vdW-DF2 put the 7 from the gas 0.56 eV (77%) too low, the 5 splittings on the surface 0.29 eV (31%) too low and the 3 recombinations 0.28 eV (22%) too high. In rev-vdW-DF2, 29 differences between them of over 0.2 eV (0.87 on average) were 58% off, and 86% had the right sign. So rev-vdW-DF2 missed our pass mark (0.2 eV and 25%, with differences under 50% off and 85% right in sign). RPBE met it. Trends between faces are barely tested. No measured case had a halogen, a precursor or a large ligand, or was on Mo or a silicide.", "A random 162 steps were searched again on PET-MAD alone, about three times as hard and from another seed. In rev-vdW-DF2 its top was over 0.1 eV lower (about 14% of a typical barrier) in 24, and that much higher in 11. Only 10 of the lower ones were converged saddles that lead to the products, and those were at most 0.5 eV lower.", "As a test of the program alone, VASP made r²SCAN+rVV10 single points on the same structures for 1099 steps of smaller fragments without spin. Its barriers differed from our DFT code's by a mean 0.004 eV (0.6% of their mean size), and by at most 0.03."], "outcome": "The top is a saddle that was converged on DFT's forces, with a negative curvature along its mode. DFT relaxations from its two sides gave the structures before and after it. Those could stop at 0.05 eV/Å, so either may be a shelf and no true minimum.", "top_above_the_reactants_eV": {"rev-vdW-DF2": 0.76, "r²SCAN+rVV10": 0.72, "optB88-vdW": 0.92, "RPBE": 1.32, "range": "0.60 eV, 65% of their mean size (0.20 eV without RPBE)"}, "reaction_energy_eV": {"rev-vdW-DF2": -0.51, "r²SCAN+rVV10": -0.63, "optB88-vdW": -0.39, "RPBE": 0.08, "range": "0.71 eV, 176% of their mean size (0.24 eV without RPBE)", "signs": "differ, but only by RPBE's"}, "rates": {"about": "By transition-state theory, at kT/h over the highest in free energy of the top and the two sides, with no tunnelling, diffusion or count of equivalent paths. Where two fragments meet, a constant is per site, and is to be multiplied by both coverages. The adsorbate's atoms vibrate harmonically on a rigid slab, with imaginary modes and those under 50 cm⁻¹ raised to that, which understates the entropy of what is loosely bound.", "°C": [200, 300, 400], "forward": {"rev-vdW-DF2_zero_point_change_to_the_top_eV": -0.2, "rev-vdW-DF2_prefactor_over_the_top_at_300_°C_per_s": "1.0e+12", "log10_rate_constant_per_s": {"rev-vdW-DF2": [5.9, 7.0, 7.8], "r²SCAN+rVV10": [6.4, 7.4, 8.1], "optB88-vdW": [4.3, 5.7, 6.6], "RPBE": [0.0, 2.1, 3.6], "range": [6.4, 5.3, 4.5], "range_without_RPBE": [2.1, 1.7, 1.5]}}, "backward": {"rev-vdW-DF2_zero_point_change_to_the_top_eV": -0.06, "rev-vdW-DF2_prefactor_over_the_top_at_300_°C_per_s": "1.3e+13", "log10_rate_constant_per_s": {"rev-vdW-DF2": [0.1, 2.5, 4.1], "r²SCAN+rVV10": [-0.7, 1.7, 3.5], "optB88-vdW": [-0.2, 2.1, 3.8], "RPBE": [0.4, 2.7, 4.3], "range": [1.1, 1.0, 0.8], "range_without_RPBE": [0.8, 0.8, 0.6]}}}, "in_rev-vdW-DF2": {"apart": {"CH3CH(CH2)CH3*": "C to 1 Al", "CH3CH(CH)CH3*": "C to 2 Al and 2 Ti; H to 1 Ti", "H*": "H to 1 Al and 2 Ti"}, "along_the_path": {"before": {"eV_against_the_top_on_the_structures_mesh": -0.44, "parting_C1–H3_Å": 1.13, "bonded": "C to 1 Al and 1 Ti; H to 1 Ti"}, "top": {"eV_against_the_top_on_the_structures_mesh": 0.0, "parting_C1–H3_Å": 1.52, "bonded": "C to 1 Al and 2 Ti; H to 1 Ti (×2)"}, "after": {"eV_against_the_top_on_the_structures_mesh": -1.28, "parting_C1–H3_Å": 2.86, "bonded": "C to 2 Al and 2 Ti; H to 1 Ti; H to 1 Al and 2 Ti"}}, "at_the_top": {"bonds_to_the_slab_Å": {"C1–Al(s)": [2.12], "C1–Ti(s)": [2.32, 2.34], "H2–Ti(s)": [1.93], "H3–Ti(s)": [1.83]}, "own_bonds_Å": {"C1–H2": 1.17, "C1–C4": 1.57, "C4–C6": 1.53, "C4–C10": 1.53}, "bader_charge_e": -1.5, "bader_charges_e": {"C1": -1.05, "C4": 0.08, "C6": -0.0, "C10": 0.01}, "work_function_eV": {"clean": 4.29, "with_it": 3.81}, "d_band_centre_of_the_bonded_atoms_when_clean_eV": 1.13, "largest_move_of_a_slab_atom_Å": 0.31, "wavenumbers_cm-1": "1031i 65 82 106 192 227 252 266 318 412 460 517 596 636 788 892 898 927 1057 1082 1132 1271 1294 1342 1364 1414 1430 1437 1441 1459 1511 2121 2898 2902 2907 2963 2968 2988 2996", "structure_Å": "C1 0.00 0.00 0.69; H2 -0.43 1.09 0.73; H3 -0.84 -1.26 0.52; C4 0.07 -0.27 2.24; H5 0.38 -1.33 2.35; C6 -1.29 -0.10 2.93; H7 -1.65 0.94 2.86; H8 -1.23 -0.36 4.00; H9 -2.07 -0.76 2.49; C10 1.10 0.61 2.95; H11 0.86 1.68 2.81; H12 1.10 0.40 4.03; H13 2.12 0.44 2.58; Ti(s) -0.21 -1.32 -1.20; Ti(s) -0.21 1.40 -1.17; Al(s) 2.01 0.01 0.03"}}, "run_times": ["a search for a fragment's poses with the learned potential PET-MAD (97 atoms): 536 s on 16 vCPUs (Intel Xeon).", "a search for a step's saddles with the learned potential PET-MAD (97 atoms): 1,155 s on 16 vCPUs (AMD EPYC).", "rev-vdW-DF2 search for a saddle and its ends in our DFT code, with the learned potential PET-MAD choosing the steps (97 atoms): 759 s on 16 vCPUs (AMD EPYC).", "rev-vdW-DF2 relaxation of a slab in our DFT code (84 atoms): 24 s on 16 vCPUs (AMD EPYC).", "rev-vdW-DF2 single point on a slab in our DFT code, with a search for lower electronic states, 3 runs (84 to 97 atoms): 22 to 412 s each on 16 vCPUs (AMD EPYC, Intel Xeon).", "r²SCAN+rVV10 single point on a slab in our DFT code, with a search for lower electronic states, 2 runs (84 to 97 atoms): 85 to 155 s each on 16 vCPUs (AMD EPYC).", "optB88-vdW single point on a slab in our DFT code, with a search for lower electronic states, 2 runs (84 to 97 atoms): 35 to 63 s each on 16 vCPUs (AMD EPYC).", "RPBE single point on a slab in our DFT code, with a search for lower electronic states, 2 runs (84 to 97 atoms): 26 to 43 s each on 16 vCPUs (AMD EPYC).", "searches for saddles and their ends with a learned potential, and not DFT (97 atoms): 36 s on one shared H100.", "rev-vdW-DF2 force constants of an adsorbate by finite differences in our DFT code, 3 runs (97 atoms): 340 to 975 s each on 16 vCPUs (AMD EPYC, Intel Xeon)."]}